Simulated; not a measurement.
{"step": "Rh(Me-amd)(CO)2* → Rh(CH3NC(CH3)NCH2)(CO)2* + H*", "abbreviations": {"Me-amd": "N,N'-dimethylacetamidinate, C4H9N2"}, "face": "RhAl(110)", "about": "Part of a network of reactions for the thermal atomic layer deposition of RhAl on itself. The slab was cut from the crystal at rev-vdW-DF2's lattice (a = 2.990 Å), and is 6.4 Å thick, with its lowest 50% of atoms held and Al and Rh outermost. In rev-vdW-DF2 it had the lowest surface energy of 8 endings of 5 low-index faces that aren't polar, each in its smallest cell, at chemical potentials midway between those of the film's equilibria with its two neighbouring solids. In rev-vdW-DF2's tests of this slab with Cl, CO and an adatom, a finer k-mesh than the energies' moved an energy of adsorption by up to 0.04 eV (2.3%), a wider cell (where the site was the same) by 0.009 eV (0.5%), and more held layers by 0.06 eV (3.7%), where the percentages are of those energies' mean size.", "method": "Plane-wave PAW DFT in our DFT code. rev-vdW-DF2 made the structures and vibrations, from starts that learned potentials proposed, and r²SCAN+rVV10, optB88-vdW and RPBE are single points on those structures. optB88-vdW is close kin to rev-vdW-DF2, so their agreement shows little, and RPBE has no dispersion, so it binds large fragments too weakly. A star marks what is adsorbed. Each fragment is alone in its cell on a clean face, where a film that grows is crowded and rough. Energies are electronic, with no zero-point energy unless they say so. The slab is Al56Rh56, with its lowest 56 atoms held, in a cell of 1.77 nm² by 25 Å, with a dipole correction. Its k-mesh is 2×2 shifted for structures and 2×2 shifted for energies, which are extrapolated from a Gaussian smearing of 0.2 eV. Each energy had a search for lower electronic states. rev-vdW-DF2's also tested for a magnet, and the other methods have spin only where it found one. Wavenumbers are with the slab held still, so by the reduced mass the stretch of a bond to one of its atoms is too low, by up to about half where that atom is much the lighter. Reactants and products are each at their lowest found, and apart, from runs that aren't among those timed here. For a metal complex that any cycle doses, a whole silane, H2, O2, O3 and N2O, that is only among the forms in which it lands from the gas. Free molecules and solids were relaxed in rev-vdW-DF2 too, in cells and meshes of their own, and each method has one cutoff for them and the slab. Atoms count as bonded within 1.22 times the sum of their covalent radii plus 0.1 Å, and hollows of different stacking aren't told apart.", "search": "The learned potential PET-MAD began 18 scans and 40 guesses with the bonds half made, and refined the lowest, which it also tried at 24 other places. Another learned potential climbed from 32 copies of the lowest tops. DFT tried 3 of the lowest paths, and a lower one may exist. Moves between sites and conformers are taken to be faster than the step. One calculator jumped between all these structures, which is the likely cause of any warning on its trajectory's energy.", "known_errors": ["Against 15 barriers of small molecules on Ru, Rh, Ir and NiAl, derived from measurements (three are those of functionals that match molecular beams, one of them RPBE), the mean absolute error was 0.41 eV (46% of the mean size) in rev-vdW-DF2, 0.50 (55%) in r²SCAN+rVV10, 0.35 (39%) in optB88-vdW and 0.16 (18%) in RPBE. On average rev-vdW-DF2 put the 7 from the gas 0.56 eV (77%) too low, the 5 splittings on the surface 0.29 eV (31%) too low and the 3 recombinations 0.28 eV (22%) too high. In rev-vdW-DF2, 29 differences between them of over 0.2 eV (0.87 on average) were 58% off, and 86% had the right sign. So rev-vdW-DF2 missed our pass mark (0.2 eV and 25%, with differences under 50% off and 85% right in sign). RPBE met it. Trends between faces are barely tested. No measured case had a halogen, a precursor or a large ligand, or was on Mo or a silicide.", "In all 26 whole reactions that were checked against tabulated enthalpies (of metal halides, carbonyls and RuO₄), all four methods put the way from the gaseous precursor to the film too far uphill, by a mean 1.6 to 1.9 eV a molecule (47% to 57% of the mean size). Their spread doesn't show this error, and how it's shared among the steps is unknown.", "A random 162 steps were searched again on PET-MAD alone, about three times as hard and from another seed. In rev-vdW-DF2 its top was over 0.1 eV lower (about 14% of a typical barrier) in 24, and that much higher in 11. Only 10 of the lower ones were converged saddles that lead to the products, and those were at most 0.5 eV lower.", "As a test of the program alone, VASP made r²SCAN+rVV10 single points on the same structures for 1099 steps of smaller fragments without spin. Its barriers differed from our DFT code's by a mean 0.004 eV (0.6% of their mean size), and by at most 0.03."], "outcome": "The top is a saddle that was converged on DFT's forces, with a negative curvature along its mode. DFT relaxations from its two sides gave the structures before and after it. Those could stop at 0.05 eV/Å, so either may be a shelf and no true minimum.", "top_above_the_reactants_eV": {"r²SCAN+rVV10": 0.92, "optB88-vdW": 0.97, "RPBE": 0.77}, "top_above_the_free_molecule_eV": {"r²SCAN+rVV10": -2.5, "optB88-vdW": -2.08, "RPBE": -0.23, "signs": "agree"}, "reaction_energy_eV": {"rev-vdW-DF2": -0.17, "r²SCAN+rVV10": -0.25, "optB88-vdW": -0.05, "RPBE": 0.0, "range": "0.25 eV, 213% of their mean size (0.20 eV without RPBE)", "signs": "too near zero to tell"}, "rates": {"about": "By transition-state theory, at kT/h over the highest in free energy of the top and the two sides, with no tunnelling, diffusion or count of equivalent paths. Where two fragments meet, a constant is per site, and is to be multiplied by both coverages. The adsorbate's atoms vibrate harmonically on a rigid slab, with imaginary modes and those under 50 cm⁻¹ raised to that, which understates the entropy of what is loosely bound.", "°C": [200, 300, 400], "forward": {"rev-vdW-DF2_zero_point_change_to_the_top_eV": -0.19, "rev-vdW-DF2_prefactor_over_the_top_at_300_°C_per_s": "4.6e+13", "log10_rate_constant_per_s": {"rev-vdW-DF2": [6.2, 7.6, 8.6], "r²SCAN+rVV10": [5.7, 7.2, 8.3], "optB88-vdW": [5.3, 6.8, 7.9], "RPBE": [7.3, 8.5, 9.4], "range": [2.0, 1.7, 1.5], "range_without_RPBE": [0.9, 0.8, 0.7]}}, "backward": {"rev-vdW-DF2_zero_point_change_to_the_top_eV": -0.03, "rev-vdW-DF2_prefactor_over_the_top_at_300_°C_per_s": "1.4e+14", "log10_rate_constant_per_s": {"rev-vdW-DF2": [3.2, 5.2, 6.6], "r²SCAN+rVV10": [1.9, 4.1, 5.7], "optB88-vdW": [3.6, 5.5, 6.9], "RPBE": [6.1, 7.6, 8.6], "range": [4.2, 3.5, 2.9], "range_without_RPBE": [1.7, 1.4, 1.2]}}, "from_the_gas": {"about": "Of an ideal gas that is trapped at every collision, and then either leaves or takes this step, on 15 sites a nm².", "collisions_per_site_and_s_at_10_Pa": [5200.0, 4700.0, 4300.0], "log10_chance_per_collision": {"rev-vdW-DF2": [0.0, 0.0, 0.0], "r²SCAN+rVV10": [0.0, 0.0, 0.0], "optB88-vdW": [0.0, 0.0, 0.0], "RPBE": [-2.7, -3.2, -3.5], "range": [2.7, 3.2, 3.5], "range_without_RPBE": [0.0, 0.0, 0.0]}}}, "in_rev-vdW-DF2": {"apart": {"Rh(Me-amd)(CO)2*": "Rh to 2 Al and 2 Rh; N to 1 Al; N to 1 Rh; C to 1 Rh", "Rh(CH3NC(CH3)NCH2)(CO)2*": "Rh to 2 Al and 2 Rh; C to 1 Rh (×3); N to 1 Al and 1 Rh", "H*": "H to 1 Al and 2 Rh"}, "along_the_path": {"before": {"eV_against_the_top_on_the_structures_mesh": -0.64, "parting_C2–H3_Å": 1.11, "bonded": "Rh to 1 Al and 2 Rh; C to 1 Rh (×2)"}, "top": {"eV_against_the_top_on_the_structures_mesh": 0.0, "parting_C2–H3_Å": 2.0, "bonded": "Rh to 1 Al and 2 Rh; H to 1 Rh; C to 1 Rh (×2)"}, "after": {"eV_against_the_top_on_the_structures_mesh": -0.41, "parting_C2–H3_Å": 2.65, "bonded": "Rh to 1 Al and 2 Rh; C to 1 Rh (×3); H to 1 Al and 2 Rh"}}, "at_the_top": {"bonds_to_the_slab_Å": {"Rh1–Al(s)": [2.46], "Rh1–Rh(s)": [2.79, 2.85], "H3–Rh(s)": [1.64], "C17–Rh(s)": [1.97], "C19–Rh(s)": [1.97]}, "own_bonds_Å": {"Rh1–N6": 2.16, "C2–N6": 1.31, "N6–C7": 1.39, "C7–C8": 1.49, "Rh1–N12": 2.12, "C7–N12": 1.31, "N12–C13": 1.45, "Rh1–C17": 2.03, "C17–O18": 1.19, "Rh1–C19": 2.06, "C19–O20": 1.18}, "bader_charge_e": -0.62, "bader_charges_e": {"Rh1": 0.17, "C2": 0.58, "N6": -1.16, "C7": 1.0, "C8": 0.01, "N12": -1.1, "C13": 0.34, "C17": 0.77, "O18": -1.11, "C19": 0.79, "O20": -1.1}, "work_function_eV": {"clean": 5.02, "with_it": 4.32}, "d_band_centre_of_the_bonded_atoms_when_clean_eV": -1.62, "largest_move_of_a_slab_atom_Å": 0.21, "wavenumbers_cm-1": "394i 41 50 58 65 72 82 91 102 115 132 143 191 213 219 226 236 307 328 344 363 380 392 413 435 450 503 506 556 563 695 785 889 934 1002 1062 1090 1120 1146 1278 1350 1371 1395 1416 1420 1434 1447 1500 1593 1711 1771 1800 2892 2923 2975 2997 3013 3031 3061 3127", "structure_Å": "Rh1 0.00 0.00 2.13; C2 3.01 -0.93 2.98; H3 3.49 -2.09 1.43; H4 3.53 -0.04 2.63; H5 3.62 -1.71 3.45; N6 1.71 -0.88 3.12; C7 0.95 -1.95 3.59; C8 1.55 -3.19 4.15; H9 2.05 -3.74 3.33; H10 2.30 -2.97 4.92; H11 0.78 -3.85 4.58; N12 -0.31 -1.70 3.36; C13 -1.40 -2.59 3.68; H14 -1.48 -3.39 2.92; H15 -2.34 -2.01 3.67; H16 -1.28 -3.04 4.67; C17 -1.97 0.41 1.93; O18 -2.71 0.63 2.84; C19 0.65 1.95 2.00; O20 0.85 2.61 2.95; Al(s) 0.74 -0.88 -0.04; Rh(s) 0.69 1.81 0.03; Rh(s) -1.79 0.12 -0.01; Rh(s) 3.17 -1.64 -0.12"}}, "notes": ["Whatever has over nine atoms other than H is in a wider cell than the rest. Each energy is taken against its own cell's clean slab."], "run_times": ["a search for a fragment's poses with the learned potential PET-MAD (132 atoms): 2,529 s on 16 vCPUs (Intel Xeon).", "a search for a step's saddles with the learned potential PET-MAD (132 atoms): 898 s on 16 vCPUs (AMD EPYC).", "rev-vdW-DF2 search for a saddle and its ends in our DFT code, with the learned potential PET-MAD choosing the steps, 2 runs (132 atoms): 1,752 to 1,991 s each on 16 vCPUs (AMD EPYC, Intel Xeon).", "rev-vdW-DF2 relaxation of a slab in our DFT code (112 atoms): 67 s on 16 vCPUs (AMD EPYC).", "rev-vdW-DF2 single point on a slab in our DFT code, with a search for lower electronic states, 3 runs (112 to 132 atoms): 44 to 496 s each on 16 vCPUs (AMD EPYC).", "r²SCAN+rVV10 single point on a slab in our DFT code, with a search for lower electronic states, 2 runs (112 to 132 atoms): 207 to 312 s each on 16 vCPUs (AMD EPYC, Intel Xeon).", "optB88-vdW single point on a slab in our DFT code, with a search for lower electronic states, 2 runs (112 to 132 atoms): 58 to 171 s each on 16 vCPUs (AMD EPYC, Intel Xeon).", "RPBE single point on a slab in our DFT code, with a search for lower electronic states, 2 runs (112 to 132 atoms): 45 to 58 s each on 16 vCPUs (AMD EPYC, Intel Xeon).", "searches for saddles and their ends with a learned potential, and not DFT (132 atoms): 43 s on one shared H100.", "rev-vdW-DF2 force constants of an adsorbate by finite differences in our DFT code, 4 runs (132 atoms): 647 to 1,882 s each on 16 vCPUs (AMD EPYC, Intel Xeon)."]}